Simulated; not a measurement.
{"formula": "CuS2O6F2", "space_group": "P-1", "property": "infrared spectrum", "method": {"name": "r²SCAN+rVV10, from the harmonic vibrations at Γ and the Born charges, with those charges from Berry phases, and with the electronic permittivity in HSE06", "program": "dft", "known_error": "In our tests of r²SCAN on 200 measured infrared and Raman lines of 41 crystals, half of the frequencies were within 1.6% and nine in ten within 7%, soft ones worst, but no intensity was compared with a measurement; none of those tests was on a magnet."}, "notes": ["In our tests HSE06's electronic permittivity was 5% below the measured one in MnO, and 7 to 25% below PBEsol+U's in four oxides.", "By symmetry, the optical modes are 15Ag, seen in Raman spectra alone; and 15Au, seen in infrared spectra alone.", "Only a few kinds of bond are examined in naming a mode's motion, so it may also stretch others.", "The lines are at their harmonic, transverse frequencies. Stability away from Γ wasn't calculated. Intensities are areas, averaged over directions and for a mole of the formula as it's written. A relative one has the largest as 100, and is null where symmetry forbids the line. Only the main shares of the kinetic energy are given.", "The remaining notes are on the crystal's structure and ground state.", "Without a U, the gap in r²SCAN+rVV10 of a compound with moments on an open d shell can be several times too narrow.", "r²SCAN+rVV10 can choose the wrong magnetic order, or give one to a crystal that really has none."], "values": {"infrared_active_lines": 15, "strongest_line_cm-1": 1170, "its_intensity_km_per_mol": 2192, "total_intensity_km_per_mol": 5760, "highest_polar_longitudinal_frequency_cm-1": 1371, "lines": [{"frequency_cm-1": 93, "symmetry": "Ag", "relative_intensity": null, "raman_active": true, "kinetic_energy": "O 60%, F 24%, S 16%"}, {"frequency_cm-1": 93, "symmetry": "Au", "relative_intensity": 0, "raman_active": false, "kinetic_energy": "O 49%, F 43%", "motion": "turns SO₃F groups"}, {"frequency_cm-1": 103, "symmetry": "Ag", "relative_intensity": null, "raman_active": true, "kinetic_energy": "O 44%, F 31%, S 26%", "motion": "shifts SO₃F groups"}, {"frequency_cm-1": 119, "symmetry": "Au", "relative_intensity": 0, "raman_active": false, "kinetic_energy": "O 46%, F 34%, Cu 19%", "motion": "turns SO₃F groups"}, {"frequency_cm-1": 132, "symmetry": "Ag", "relative_intensity": null, "raman_active": true, "kinetic_energy": "O 62%, F 21%, S 17%"}, {"frequency_cm-1": 157, "symmetry": "Au", "relative_intensity": 4, "raman_active": false, "kinetic_energy": "Cu 56%, O 33%"}, {"frequency_cm-1": 159, "symmetry": "Ag", "relative_intensity": null, "raman_active": true, "kinetic_energy": "O 53%, F 37%", "motion": "turns SO₃F groups"}, {"frequency_cm-1": 172, "symmetry": "Ag", "relative_intensity": null, "raman_active": true, "kinetic_energy": "O 53%, F 28%, S 19%", "motion": "shifts SO₃F groups"}, {"frequency_cm-1": 186, "symmetry": "Au", "relative_intensity": 1, "raman_active": false, "kinetic_energy": "O 67%, Cu 24%", "motion": "turns SO₃F groups"}, {"frequency_cm-1": 255, "symmetry": "Au", "relative_intensity": 7, "raman_active": false, "kinetic_energy": "Cu 64%, F 18%"}, {"frequency_cm-1": 280, "symmetry": "Ag", "relative_intensity": null, "raman_active": true, "kinetic_energy": "O 78%", "motion": "turns SO₃F groups"}, {"frequency_cm-1": 318, "symmetry": "Au", "relative_intensity": 2, "raman_active": false, "kinetic_energy": "O 40%, Cu 39%, F 16%"}, {"frequency_cm-1": 410, "symmetry": "Ag", "relative_intensity": null, "raman_active": true, "kinetic_energy": "O 70%, F 28%", "motion": "bends SO₃F groups"}, {"frequency_cm-1": 412, "symmetry": "Au", "relative_intensity": 2, "raman_active": false, "kinetic_energy": "O 70%, F 20%", "motion": "bends SO₃F groups"}, {"frequency_cm-1": 425, "symmetry": "Au", "relative_intensity": 2, "raman_active": false, "kinetic_energy": "O 68%, F 23%", "motion": "bends SO₃F groups"}, {"frequency_cm-1": 427, "symmetry": "Ag", "relative_intensity": null, "raman_active": true, "kinetic_energy": "O 72%, F 25%", "motion": "bends SO₃F groups"}, {"frequency_cm-1": 540, "symmetry": "Au", "relative_intensity": 6, "raman_active": false, "kinetic_energy": "O 59%, F 21%, S 20%", "motion": "bends SO₃F groups"}, {"frequency_cm-1": 549, "symmetry": "Ag", "relative_intensity": null, "raman_active": true, "kinetic_energy": "O 61%, F 27%", "motion": "bends SO₃F groups"}, {"frequency_cm-1": 584, "symmetry": "Ag", "relative_intensity": null, "raman_active": true, "kinetic_energy": "O 69%, S 23%", "motion": "bends SO₃F groups"}, {"frequency_cm-1": 591, "symmetry": "Au", "relative_intensity": 6, "raman_active": false, "kinetic_energy": "O 69%, S 23%", "motion": "bends SO₃F groups"}, {"frequency_cm-1": 604, "symmetry": "Ag", "relative_intensity": null, "raman_active": true, "kinetic_energy": "O 70%, S 21%", "motion": "bends SO₃F groups"}, {"frequency_cm-1": 622, "symmetry": "Au", "relative_intensity": 6, "raman_active": false, "kinetic_energy": "O 67%, S 23%", "motion": "bends SO₃F groups"}, {"frequency_cm-1": 794, "symmetry": "Au", "relative_intensity": 33, "raman_active": false, "kinetic_energy": "F 55%, S 39%", "motion": "stretches S–F"}, {"frequency_cm-1": 840, "symmetry": "Ag", "relative_intensity": null, "raman_active": true, "kinetic_energy": "F 49%, S 37%", "motion": "stretches S–F"}, {"frequency_cm-1": 1067, "symmetry": "Au", "relative_intensity": 25, "raman_active": false, "kinetic_energy": "O 89%", "motion": "stretches S–O symmetrically"}, {"frequency_cm-1": 1101, "symmetry": "Ag", "relative_intensity": null, "raman_active": true, "kinetic_energy": "O 82%, S 17%", "motion": "stretches S–O symmetrically"}, {"frequency_cm-1": 1142, "symmetry": "Ag", "relative_intensity": null, "raman_active": true, "kinetic_energy": "O 56%, S 44%", "motion": "stretches S–O antisymmetrically"}, {"frequency_cm-1": 1170, "symmetry": "Au", "relative_intensity": 100, "raman_active": false, "kinetic_energy": "O 58%, S 42%", "motion": "stretches S–O antisymmetrically"}, {"frequency_cm-1": 1285, "symmetry": "Au", "relative_intensity": 66, "raman_active": false, "kinetic_energy": "O 57%, S 43%", "motion": "stretches S–O antisymmetrically"}, {"frequency_cm-1": 1288, "symmetry": "Ag", "relative_intensity": null, "raman_active": true, "kinetic_energy": "O 56%, S 44%", "motion": "stretches S–O antisymmetrically"}]}, "structure": {"cell": {"a": 4.749, "b": 4.929, "c": 6.752, "alpha": 92.41, "beta": 91.25, "gamma": 117.43}, "sites": [["Cu", "1a", 0, 0, 0], ["S", "2i", 0.34, 0.6754, 0.7682], ["O", "2i", 0.0607, 0.706, 0.8243], ["O", "2i", 0.3242, 0.3846, 0.8038], ["O", "2i", 0.3619, 0.0547, 0.1734], ["F", "2i", 0.3276, 0.6863, 0.5382]], "relaxed_in": "r²SCAN+rVV10", "starting_structure": "a calculated one from the Alexandria database"}, "ground_state": {"method": "r²SCAN+rVV10", "program": "dft", "energy_above_hull_meV_per_atom": 0, "magnetic_order": "antiferromagnetic"}, "notes_on_the_results": {"notes": ["The Born charges, as means over directions and each element's atoms, are 2.22 for Cu, 3.73 for S, −1.32 for O and −0.90 for F. A line's dipole needn't follow from the mean Born charges, since their principal values run from 1.74 to 2.66 for Cu, from −2.57 to −0.65 for O and from −1.72 to −0.46 for F.", "The remaining notes are on the crystal's structure and ground state.", "The crystal's relaxation began in space group P-3 with 11 atoms in the primitive cell, and didn't keep that symmetry."]}, "run_times": {"this_property": ["r²SCAN+rVV10 finite-difference Γ-point phonons with their ground state (22 atoms, 84 k-points, spin-polarised): 11 min on 16 vCPUs (AMD EPYC).", "r²SCAN+rVV10 single point with Berry-phase polarisation, 34 runs (22 atoms, 240 k-points, spin-polarised): 19 to 97 s each on 16 vCPUs, summing to 34 min.", "HSE06 single point (22 atoms, 32 k-points, spin-polarised): 40 s on 16 vCPUs (AMD EPYC).", "HSE06 DFPT permittivity and Born charges with their ground state (22 atoms, 32 k-points, further k-points of its own for the field's response, spin-polarised): 7.6 min on 32 vCPUs (AMD EPYC).", "Together these used 16 vCPU-hours."]}}